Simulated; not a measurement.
{"formula": "SrMn2AsN2", "space_group": "P-1", "property": "effective masses", "method": {"name": "r²SCAN without spin–orbit coupling or phonons, as the bare bands' conductivity masses, averaged over each edge's carriers at 300 K", "program": "The DFT code and BoltzTraP2 26.3.1", "known_error": "Our tests don't cover masses that fail their checks, or that are from a gap under 0.1 eV."}, "notes": ["Carrier masses, by BoltzTraP2 on the DFT code's bands in r²SCAN without spin–orbit coupling, whose gap is 0.05 eV. They are averaged over the carriers in all of a band edge's valleys at 300 K, with one relaxation time. The figures in these notes are only a guide, and aren't given as values.", "The remaining notes are on the crystal's structure and ground state.", "r²SCAN can choose the wrong magnetic order, or give one to a crystal that really has none."], "caution": "Some of these results are doubtful; see the notes after them.", "values": {"electron_mass_mₑ": null, "hole_mass_mₑ": null}, "structure": {"cell": {"a": 5.251, "b": 6.756, "c": 7.008, "alpha": 102.85, "beta": 96.46, "gamma": 107.28}, "sites": [["Sr", "2i", 0.2198, 0.219, 0.3583], ["Mn", "2i", 0.1014, 0.6401, 0.1884], ["Mn", "2i", 0.4012, 0.3588, 0.8288], ["As", "2i", 0.2957, 0.6967, 0.8996], ["N", "2i", 0.0711, 0.1832, 0.7214], ["N", "2i", 0.3722, 0.613, 0.3432]], "relaxed_in": "r²SCAN", "starting_structure": "a calculated one from the Alexandria database"}, "ground_state": {"method": "r²SCAN", "program": "dft", "energy_above_hull_meV_per_atom": 215, "magnetic_order": "antiferromagnetic"}, "notes_on_the_results": {"notes": ["Electrons: 0.28 mₑ at 8° from a, 3.13 at 12° from [011] and 12.6 at 5° from [01−1], with a harmonic mean of 0.75. Their density-of-states mass, with all bands and valleys, is 1.80 mₑ. At the edge's own wavevector, the next band of its spin lies 0.40 eV higher. Among the states within 0.1 eV of the edge, that vertical distance falls to about 0.21 eV.", "Holes: 0.33 mₑ at 6° from a, 4.51 at 20° from [011] and 11.7 at 9° from [01−1], with a harmonic mean of 0.89. Their density-of-states mass, with all bands and valleys, is 2.24 mₑ. At the edge's own wavevector, the next band of its spin lies 0.41 eV lower. Among the states within 0.1 eV of the edge, that vertical distance falls to about 0.19 eV.", "The magnetic cell is twice as large as the crystal's primitive cell. That folds the bands, so the next band can be the same one, brought from another wavevector.", "With a gap under 0.1 eV the masses are unsure, since a slight error in the levels could close it, or change a light mass greatly.", "The remaining notes are on the crystal's structure and ground state.", "The crystal's relaxation began in space group P2_1/m with 12 atoms in the primitive cell, and didn't keep that symmetry.", "Calculated moments can open a gap as narrow as this crystal's in one that is really a metal, as r²SCAN's do in TaSe₂, though a real gap may also be wider."]}, "run_times": {"this_property": ["r²SCAN single point with band energies, 5 runs (24 atoms, 240 k-points, spin-polarised): from 62 s (bands at 62 k-points) to 2.3 min (bands at 320 k-points) on 16 vCPUs (AMD EPYC), summing to 9.4 min.", "BoltzTraP2, band interpolation and Boltzmann transport (24 atoms, 10 bands, 585 irreducible k-points): 6 s on 4 vCPUs (AMD EPYC).", "Together these used 2.5 vCPU-hours."]}}